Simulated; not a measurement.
{"formula": "PbBiO(AsO4)", "space_group": "C2/m", "property": "band gap under pressure", "method": {"name": "r²SCAN, from cells of slightly less and more volume with the shape and atoms relaxed, at 0 K", "program": "dft", "known_error": "In our tests of r²SCAN on nine mostly stiff crystals without moments, the gap's dE/d ln V was on average 1.0 eV from the measured one and its dE/dP 7 meV per GPa, though a soft crystal's error per GPa can be many times that."}, "notes": ["The slopes leave out spin–orbit coupling, which can change them.", "The remaining notes are on the crystal's structure and ground state.", "A real form can lie above another if it is made at high pressure or temperature. DFT can also misrank two forms, as r²SCAN puts rutile above anatase, and hcp Co above bcc.", "With spin–orbit coupling a gap in r²SCAN is usually too narrow, so it needn't be nearer the real one than the gap without."], "caution": "Some of these results are doubtful; see the notes after them.", "values": {"gap_slope_with_pressure_meV_per_GPa": 19.1, "gap_slope_with_log_volume_eV": -1.3, "least_direct_gap_slope_with_log_volume_eV": -2.1, "hydrostatic_bulk_modulus_GPa": 67.8}, "structure": {"cell": {"a": 13.301, "b": 5.531, "c": 7.086, "beta": 112.44}, "sites": [["Pb", "4i", 0.1618, 0, 0.1241], ["Bi", "4i", 0.486, 0, 0.746], ["As", "4i", 0.1623, 0, 0.6509], ["O", "4g", 0, 0.2651, 0], ["O", "4i", 0.0863, 0, 0.3991], ["O", "4i", 0.2972, 0, 0.697], ["O", "8j", 0.1401, 0.247, 0.7729]], "relaxed_in": "r²SCAN", "starting_structure": "a calculated one from the Materials Project"}, "ground_state": {"method": "r²SCAN", "program": "dft", "energy_above_hull_meV_per_atom": 14, "band_gap_eV": 2.99, "band_gap_with_spin_orbit_eV": 2.77, "magnetic_order": "none"}, "notes_on_the_results": {"notes": ["With 2% less and more volume (steps of 0.02 in ln V), and the shape and atoms relaxed, the pressure changes by +1.42 and −1.29 GPa, which is a bulk modulus of 67.8 GPa. Each 1% of volume changes a by 0.13%, b by 0.32% and c by 0.43%, and the angles too.", "The r²SCAN gap changes by +25 meV when squeezed and by −27 meV when stretched, so dE/d ln V is −1.30 eV and dE/dP is 19.1 meV per GPa.", "The least direct gap changes by +43 meV when squeezed and by −41 meV when stretched, so its dE/d ln V is −2.10 eV and its dE/dP is 30.9 meV per GPa.", "Its elastic constants didn't settle whether the structure is mechanically stable, and these results are for it with its symmetry kept.", "The remaining notes are on the crystal's structure and ground state.", "The crystal lies 14 meV per atom above another structure of this formula, one from OQMD in space group P-1.", "Without spin–orbit coupling, a wide gap in r²SCAN of an oxide of Bi is typically within about 10% of the measured edge of absorption."]}, "run_times": {"this_property": ["r²SCAN relaxation in a fixed cell, 9 runs (16 atoms, 200 k-points): from 10 s (1 step) to 32 s (6 steps) on 16 vCPUs (AMD EPYC), summing to 3.8 min.", "r²SCAN single point with band energies, 3 runs (16 atoms, bands at 54 k-points): from 10 s (48 k-points) to 12 s (50 k-points) on 16 vCPUs (AMD EPYC), summing to 33 s.", "Together these used 69 vCPU-minutes."]}}